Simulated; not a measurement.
{"reaction": "[Sn(C₂O₄)(OH)₃(H₂O)]⁻ + 2 H⁺ + 2 e⁻ ⇌ [Sn(C₂O₄)(OH)(H₂O)]⁻ + 2 H₂O", "what": "Reduction of Sn(IV) with 1 × oxalate, at a net charge of −1, to Sn(II), with a proton for each electron", "ligand": {"name": "oxalate", "as_a_neutral_molecule": "C₂H₂O₄", "SMILES_without_its_movable_protons,_and_with_its_donors_numbered": "[O-:1]C(=[O:2])C([O-:3])=[O:4]"}, "about": "An equilibrium in water at 25 °C and infinite dilution, of the sort that decides what wet etches, cleans and polishes dissolve and keep in solution. A complex here has one central atom, and is given in its lowest form found, with whatever number of bound waters that has. Ions and ligands are crossed to fill series, so many of these species would really precipitate, polymerise or react further, or form too slowly to be seen, and none of that is considered.", "series": ["Reduction of M(IV) with 1 × oxalate, at a net charge of −1, to M(II), with a proton for each electron", "Reduction of Sn(IV) with 1 × L, at a net charge of −1, to Sn(II), with a proton for each electron", "Reduction of Sn(IV) with n × oxalate, at a net charge of −1, to Sn(II), with a proton for each electron", "Reduction of Sn(IV) with 1 × oxalate, at a net charge of q, to Sn(II), with a proton for each electron"], "method": {"solvent": "There are two models of the water, both inside a continuum. The fuller one gives each solute 12 explicit outer waters, beyond any that are bound to its centre. The other has no outer waters. The continuum has no hydrogen bonds, and hydrates small or highly charged ions too weakly, so without outer waters a reaction that neutralises charge is often too favourable by many powers of ten.", "structures": "The learned potential OrbMol-v2, with a cheap continuum and corrections from DFT, searched the number of bound waters, the donors, the protons' places, the shape and the conformation. The lowest forms were then relaxed in B3LYP-D4 by PySCF, in C-PCM water with SMD's radii, with def2-SVP on H to F, def2-TZVP on heavier atoms (less the main groups' f functions), and diffuse functions on N, chalcogens and halogens. They were ranked by their free energy in ωB97M-V, the main method, less 8 kJ/mol for each bound water, which is our estimate of its gain from outer waters. The lowest was given outer waters, as were any close second and any likely form with one or two more bound waters, which may last only among outer ones. The lowest of those was then taken, by that method and the potential's vibrations, or by DFT's own where those were in doubt. It's used in every method. The model with no outer waters uses the form from which that cluster was begun, which needn't be its own lowest. Except under its clusters, a species is described below as it is with no outer waters.", "outer_waters": "The learned potential searched about 250 arrangements of the outer waters on that form, and B3LYP-D4 relaxed the whole of the likeliest cluster in which the solute keeps its protons and ligands. Its vibrations are from one-sided differences of DFT's forces, less the potential's estimate of their anharmonic error. A solute X has the chemical potential of X(H₂O)₁₂, less that of (H₂O)₁₂ at a twelfth of the liquid's concentration. One minimum so stands for the liquid's many arrangements. Bound waters may come off as it relaxes, which leaves more than 12 outer ones, and those further ones are subtracted at water's own chemical potential. The solute's conformation isn't searched again among the waters, so it may keep an inner hydrogen bond that they would really open. A free ligand, or an ion with only water's ligands, usually has the mean of two or three independent searches. Any CCSD(T) value with outer waters is ωB97M-V's, plus what CCSD(T) changes in the reaction without them, in which each proton is for this counted as H₃O⁺ less H₂O. There is none if a species has another form among the waters.", "free_energies": "All methods share the terms for nuclear motion: a rigid rotor with B3LYP-D4's unscaled harmonic vibrations, from differences of its forces, with Grimme's free-rotor entropy for modes under about 100 cm⁻¹. Small imaginary wavenumbers, which waters' nearly free turns often give, count as real. The terms include the spin's multiplicity and the symmetry number, which for a complex and its clusters is that of its donors on the nearest ideal polyhedron, halved if it's chiral and its ligand isn't. A linear complex has the whole molecule's, if that is larger. Other forms, conformers and orbital degeneracy aren't counted. Solutes are at 1 mol/L, and water is the pure liquid.", "energies": "Final energies are single points by PySCF, in the def2-TZVPD basis with density fitting, in SMD's continuum of water at 25 °C, with SMD18's radii for Br and I and at least 2 Å for each metal. Elements past Kr have def2's scalar-relativistic core potentials, and there is no other relativity, no spin–orbit coupling and no counterpoise correction. The second continuum is C-PCM, with 1.2 times the van der Waals radii (1.32 Å for H, and at least 2.4 Å for metals) and no surface tensions. The values in a vacuum are on the same structures. There most ions with two or more negative charges don't bind their last electrons, which only the basis holds in. CCSD(T) is a composite estimate of its basis limit in a vacuum, with ωB97M-V's solvation energy added: Hartree–Fock in quadruple zeta, MP2's correlation extrapolated from triple and quadruple zeta (both by PySCF), and Psi4's DLPNO-CCSD(T) less its local MP2 in triple zeta, with its normal cut-offs, but for a tight one on pairs and looser ones on triples. The bases are jun-cc-pV(n+d)Z for H, B to F and Al to Cl, cc-pwCVnZ for the d block, and aug-cc-pwCVnZ less its highest diffuse shell for the heavier p block, with core potentials from Cu on. The d block's outer cores and the heavier p block's d shells are correlated, and other cores are frozen. On 14 small reactions of ours, the local approximation was 0.014 eV (0.6% of their mean size) from canonical CCSD(T) on average, and at most 0.04 eV (3%), and bound every complex a little too weakly.", "water": "With outer waters, a water molecule's chemical potential is the step from (H₂O)₁₂ to (H₂O)₁₃, by the means of about 16 searches of each. Without them, it's that of one molecule in the continuum, at 55.34 mol/L.", "electrons": "The electron is at the standard hydrogen electrode, with H₂ gas at 1 bar calculated in the same method.", "properties": "Charges, spins and Wiberg's bond orders are of ωB97M-V's orbitals in SMD, in intrinsic atomic orbitals that are built on the free atoms' Hartree–Fock orbitals. The frontier levels are that calculation's too, where the lowest empty one is often a diffuse state, and the dipole is about the centre of mass.", "tests": "Of 464 species that were searched again with twice the starts, 13 came out over 14 kJ/mol lower with outer waters, which is 2.5 powers of ten in a constant, and 13 as much higher. The largest fall was 25 kJ/mol. Of 925 searches of outer waters on ions that had several, 1 ended over 25 kJ/mol above their middle one, or the lower of two. Such a stray is left out, but wouldn't be noticed in a complex with a ligand, which nearly always has only one. In 189 reactions with no outer waters, ωB97M-V/def2-QZVPPD was 2.9 kJ/mol from the main method on average (4.2% of their free energies' mean size). In 189 reactions with no outer waters, ωB97M-V by Psi4 was 0.9 kJ/mol from the main method on average (1.3% of their free energies' mean size).", "runs": "The runs below include those on rival forms, whose warnings needn't apply to the forms that are used."}, "results": [{"model": "with 12 outer waters", "equation": "[Sn(C₂O₄)(OH)₃(H₂O)]⁻ + 2 H⁺ + 2 e⁻ ⇌ [Sn(C₂O₄)(OH)(H₂O)]⁻ + 2 H₂O", "known_error": "Against 76 potentials that were measured, or follow from measured constants, ωB97M-V's values with 12 outer waters were 0.20 V off on average (34% of their mean size), with a mean error of +0.12. The other methods' average misses were: PBE0-D3(BJ) 0.19, r²SCAN-D4 0.31, CCSD(T) 0.08 (on 12). Between like-charged cases that differ only in the ion or the ligand, the 104 changes were off by 35% of their measured mean size, and 96% of the 83 of 0.2 V or more had the right sign. Within one oxidation state, the 46 changes were off by 14% of their measured mean size, and 100% of the 35 of 0.2 V or more had the right sign. The check of ωB97M-V, whose marks were 0.3 V, 50% and 85%, was passed. For the 6 with this case's charges, the mean error was +0.17, with a standard deviation of 0.39. For the 4 with this ion, the mean error was −0.08. Too few have this ligand to give an error for those.", "scatter": "Independent searches of one solute's outer waters scatter by about 6 kJ/mol, which here is a standard deviation of about 0.04 in the value.", "standard potential against the hydrogen electrode, in V": {"ωB97M-V": 0.09, "PBE0-D3(BJ)": 0.19, "r²SCAN-D4": 0.05}, "agreement": "The 3 methods agree in sign, and span 0.14. They share the structures and the model of the water, whose errors aren't in that spread."}, {"model": "with no outer waters", "equation": "[Sn(C₂O₄)(OH)₃(H₂O)]⁻ + 2 H⁺ + 2 e⁻ ⇌ [Sn(C₂O₄)(OH)]⁻ + 3 H₂O", "known_error": "Against 76 potentials that were measured, or follow from measured constants, ωB97M-V's values with no outer waters were 0.47 V off on average (83% of their mean size), with a mean error of +0.43. The other methods' average misses were: PBE0-D3(BJ) 0.36, r²SCAN-D4 0.27, LC-ωPBE-D3(BJ) 0.44, CCSD(T) 0.29 (on 12). Between like-charged cases that differ only in the ion or the ligand, the 104 changes were off by 29% of their measured mean size, and 99% of the 83 of 0.2 V or more had the right sign. Within one oxidation state, the 46 changes were off by 18% of their measured mean size, and 100% of the 35 of 0.2 V or more had the right sign. The check of ωB97M-V, whose marks were 0.3 V, 50% and 85%, was missed. For the 6 with this case's charges, the mean error was +0.29, with a standard deviation of 0.45. For the 4 with this ion, the mean error was +0.70. Too few have this ligand to give an error for those.", "standard potential against the hydrogen electrode, in V": {"ωB97M-V": 0.3, "PBE0-D3(BJ)": 0.37, "r²SCAN-D4": 0.2, "LC-ωPBE-D3(BJ)": 0.22, "CCSD(T)": 0.27}, "agreement": "The 5 methods agree in sign, and span 0.17, or 57% of ωB97M-V's value. They share the structures and the model of the water, whose errors aren't in that spread.", "in_another_continuum": {"ωB97M-V in C-PCM": 0.26}}], "change_per_unit_of_pH_V": -0.059, "free_energy's_parts_kJ_per_mol, with H₂ as the reductant": {"ωB97M-V energy in a vacuum": 7.6, "ωB97M-V SMD solvation": -33.1, "B3LYP-D4 nuclear motion, with spin and symmetry": -32.2, "total with no outer waters": -57.7, "ωB97M-V change to the model with outer waters": 39.4, "total with 12 outer waters": -18.3}, "species": [{"species": "[Sn(C₂O₄)(OH)₃(H₂O)]⁻", "spin": "singlet", "coordination_number": 6, "shape": "distorted octahedral", "opposite_each_other": ["H₂O and OH", "OH and carboxyl O of C₂O₄", "OH and carboxyl O of C₂O₄"], "bonds_to_the_centre": [{"donor": "carboxyl O of C₂O₄", "B3LYP-D4_lengths_Å": [2.131, 2.139], "ωB97M-V_bond_orders": [0.39, 0.38]}, {"donor": "OH", "B3LYP-D4_lengths_Å": [2.018, 2.018, 2.025], "ωB97M-V_bond_orders": [0.61, 0.61, 0.61]}, {"donor": "H₂O", "B3LYP-D4_lengths_Å": [2.321], "ωB97M-V_bond_orders": [0.25]}], "ωB97M-V_charges_e": {"Sn": 1.97, "C₂O₄": -1.43, "OH, on average": -0.57, "H₂O": 0.17}, "most_positive_proton": {"on": "O", "ωB97M-V_charge_e": 0.439, "B3LYP-D4_bond_length_Å": 0.973}, "ωB97M-V_levels_eV": {"highest filled": -10.16, "lowest empty": 0.34}, "ωB97M-V_dipole_D": 16.56, "ωB97M-V_SMD_solvation_energy_kJ_per_mol": -342.6, "CCSD_T1_diagnostic": 0.0163, "B3LYP-D4_zero_point_energy_kJ_per_mol": 233.9, "symmetry_number": 1, "searched": {"relaxations by the learned potential": 220, "constitutions ranked by DFT": 18, "forms that DFT began to relax": 9}, "other_forms": [{"form": "[Sn(C₂O₄)(OH)₃]⁻", "spin": "singlet", "shape": "trigonal bipyramidal", "donors": {"carboxyl O of C₂O₄": 2, "OH": 3}, "free_energy_above_it_with_no_outer_waters_kJ_per_mol": {"ωB97M-V": 14.3, "PBE0-D3(BJ)": 8.0, "r²SCAN-D4": 15.8, "LC-ωPBE-D3(BJ)": 9.9}}], "B3LYP-D4_harmonic_wavenumbers_cm⁻¹": "67i 59 65 87 98 119 137 153 155 166 180 186 204 215 252 271 279 355 484 490 534 545 549 557 588 613 788 846 851 857 890 904 1293 1391 1575 1707 1718 3724 3782 3784 3789 3802", "B3LYP-D4_atoms_Å": "Sn 0.000 0.000 0.000; O 1.992 -3.218 1.685; C 1.245 -2.311 1.337; O 1.513 -1.441 0.421; C -0.154 -2.142 2.022; O -0.862 -1.156 1.580; O -0.500 -2.916 2.907; O 1.402 1.047 -1.005; O -0.709 -1.218 -1.454; O -1.556 1.271 0.186; O 0.942 1.012 1.865; H 0.999 1.804 -1.459; H -1.513 -0.842 -1.847; H -1.378 2.101 -0.284; H 0.291 1.404 2.473; H 1.543 1.736 1.620", "its_clusters_with_outer_waters": [{"hydrogen_bonds_given_to_the_outer_waters": 4, "hydrogen_bonds_taken_from_them": 7, "ωB97M-V_charge_on_them_e": -0.16, "B3LYP-D4_bonds_to_the_centre_Å": {"carboxyl O of C₂O₄": [2.134, 2.149], "OH": [2.029, 2.032, 2.034], "H₂O": [2.198]}, "ωB97M-V_chemical_potential_less_that_with_no_outer_waters_kJ_per_mol": -19.5}], "the_first_cluster's_B3LYP-D4_atoms_Å": "Sn 0.000 0.000 0.000; O 1.996 -3.462 1.139; C 1.240 -2.515 0.924; O 1.423 -1.610 0.030; C -0.056 -2.347 1.783; O -0.764 -1.317 1.495; O -0.331 -3.160 2.665; O 1.204 1.087 -1.220; O -1.029 -0.993 -1.444; O -1.464 1.336 0.454; O 1.215 0.709 1.688; H 0.652 1.554 -1.898; H -1.774 -0.466 -1.774; H -1.060 2.188 0.730; H 0.669 1.076 2.454; H 1.785 1.474 1.386; O -2.763 1.645 -1.882; H -2.390 1.609 -0.960; H -3.504 2.268 -1.847; O 5.043 1.788 0.730; H 5.042 0.926 0.234; H 5.756 2.308 0.330; O 2.492 2.724 0.496; H 2.139 2.247 -0.297; H 3.450 2.478 0.554; O -1.536 -3.582 -0.805; H -1.581 -4.059 -1.646; H -1.379 -2.637 -1.060; O 5.014 -0.520 -0.688; H 4.865 -1.400 -0.272; H 4.327 -0.447 -1.395; O 3.053 -0.288 -2.604; H 2.350 0.223 -2.119; H 3.318 0.282 -3.342; O -0.402 2.316 -3.097; H -1.301 2.153 -2.717; H -0.296 3.279 -3.090; O -0.198 1.912 3.568; H -0.234 2.704 2.990; H -1.098 1.510 3.480; O -2.635 0.777 2.956; H -2.583 -0.169 3.218; H -2.316 0.827 2.026; O -2.507 -1.855 4.013; H -1.802 -2.374 3.565; H -3.319 -2.362 3.862; O 4.649 -3.051 0.419; H 3.700 -3.229 0.613; H 4.891 -3.707 -0.253; O -0.060 3.664 1.374; H 0.871 3.542 1.093; H -0.269 4.594 1.203"}, {"species": "[Sn(C₂O₄)(OH)]⁻", "spin": "singlet", "coordination_number": 3, "shape": "distorted trigonal pyramidal", "bonds_to_the_centre": [{"donor": "carboxyl O of C₂O₄", "B3LYP-D4_lengths_Å": [2.233, 2.234], "ωB97M-V_bond_orders": [0.39, 0.38]}, {"donor": "OH", "B3LYP-D4_lengths_Å": [2.079], "ωB97M-V_bond_orders": [0.66]}], "ωB97M-V_charges_e": {"Sn": 1.14, "C₂O₄": -1.53, "OH": -0.61}, "most_positive_proton": {"on": "O", "ωB97M-V_charge_e": 0.381, "B3LYP-D4_bond_length_Å": 0.97}, "ωB97M-V_levels_eV": {"highest filled": -9.289, "lowest empty": 0.807}, "ωB97M-V_dipole_D": 15.52, "ωB97M-V_SMD_solvation_energy_kJ_per_mol": -283.3, "CCSD_T1_diagnostic": 0.0186, "B3LYP-D4_zero_point_energy_kJ_per_mol": 99.4, "symmetry_number": 1, "searched": {"relaxations by the learned potential": 220, "constitutions ranked by DFT": 22, "forms that DFT began to relax": 9}, "other_forms": [{"form": "[Sn(C₂O₄)(OH)(H₂O)]⁻", "spin": "singlet", "shape": "seesaw", "donors": {"carboxyl O of C₂O₄": 2, "H₂O": 1, "OH": 1}, "free_energy_above_it_with_no_outer_waters_kJ_per_mol": {"ωB97M-V": 7.5, "PBE0-D3(BJ)": 9.1, "r²SCAN-D4": 5.9, "LC-ωPBE-D3(BJ)": 10.6}}], "B3LYP-D4_harmonic_wavenumbers_cm⁻¹": "64 69 120 186 202 226 245 349 466 491 503 577 760 768 854 891 1298 1405 1672 1685 3787", "B3LYP-D4_atoms_Å": "Sn 0.000 0.000 0.000; O 2.700 -1.635 2.857; C 2.088 -1.033 1.975; O 0.863 -1.243 1.644; C 2.820 0.096 1.165; O 2.109 0.681 0.267; O 3.995 0.356 1.424; O 0.721 -1.414 -1.342; H 0.097 -1.557 -2.071", "its_clusters_with_outer_waters": [{"its_form_in_this_cluster": {"form": "[Sn(C₂O₄)(OH)(H₂O)]⁻", "spin": "singlet", "shape": "seesaw", "donors": {"carboxyl O of C₂O₄": 2, "OH": 1, "H₂O": 1}}, "hydrogen_bonds_given_to_the_outer_waters": 1, "hydrogen_bonds_taken_from_them": 7, "ωB97M-V_charge_on_them_e": -0.35, "B3LYP-D4_bonds_to_the_centre_Å": {"carboxyl O of C₂O₄": [2.271, 2.371], "OH": [2.117], "H₂O": [2.486]}, "ωB97M-V_chemical_potential_less_that_with_no_outer_waters_kJ_per_mol": -7.3}], "the_first_cluster's_B3LYP-D4_atoms_Å": "Sn 0.000 0.000 0.000; O 2.207 -0.917 3.590; C 1.794 -0.595 2.473; O 0.646 -0.896 1.984; C 2.712 0.262 1.547; O 2.149 0.826 0.567; O 3.928 0.329 1.826; O 1.282 -1.276 -1.100; H 0.776 -1.856 -1.691; O 5.332 -0.223 -0.621; H 4.607 -0.119 -1.286; H 4.926 0.054 0.225; O 5.427 -1.735 2.855; H 5.261 -1.871 3.800; H 4.788 -1.036 2.583; O 6.237 2.016 2.036; H 5.360 1.606 1.913; H 6.837 1.239 2.100; O 1.804 -3.442 4.710; H 1.930 -2.506 4.446; H 2.304 -3.935 4.018; O 3.266 -0.058 -2.432; H 2.514 -0.523 -1.970; H 3.454 -0.596 -3.215; O 5.327 -2.944 -0.486; H 5.483 -3.269 -1.385; H 5.398 -1.955 -0.553; O 7.738 -0.359 2.281; H 6.953 -0.919 2.499; H 8.042 -0.682 1.419; O 0.115 -4.255 0.660; H 1.047 -3.999 0.506; H -0.049 -4.033 1.609; O -0.490 -3.211 3.128; H -0.210 -2.339 2.773; H 0.218 -3.417 3.781; O 3.127 -4.635 2.594; H 2.713 -5.479 2.357; H 2.914 -4.034 1.844; O -1.347 -2.088 -0.056; H -0.812 -2.906 0.152; H -2.074 -2.084 0.586; O 2.699 -3.048 0.365; H 3.614 -3.062 -0.002; H 2.212 -2.343 -0.138"}], "run_times": ["a search by a learned potential (OrbMol-v2, with a cheap continuum), with single points and forces by B3LYP-D4 in C-PCM water in PySCF, 2 runs (18 to 19 atoms): 322 to 355 s each on 16 vCPUs (AMD EPYC, Intel Xeon).", "relaxation of the likeliest forms by B3LYP-D4 in C-PCM water, in PySCF, 2 runs (18 to 19 atoms): 433 to 623 s each on 8 vCPUs (AMD EPYC).", "a search by a learned potential (OrbMol-v2, with a cheap continuum), with single points by B3LYP-D4 in C-PCM water in PySCF (3 atoms): 18 s on 8 vCPUs (AMD EPYC).", "relaxation of the likeliest forms by B3LYP-D4 in C-PCM water, in PySCF (3 atoms): 17 s on 4 vCPUs (AMD EPYC).", "vibrations by B3LYP-D4 in C-PCM water, in PySCF, 3 runs (2 to 9 atoms): 5 to 300 s each on 4 vCPUs (AMD EPYC).", "def2-TZVPD single points in PySCF, in four functionals in SMD water, and in ωB97M-V also in C-PCM and a vacuum, 10 runs (2 to 16 atoms): 5 to 642 s each on 4 vCPUs (AMD EPYC).", "vibrations by B3LYP-D4 in C-PCM water, in PySCF, 3 runs (12 to 16 atoms): 114 to 315 s each on 16 vCPUs (AMD EPYC, Intel Xeon).", "a search of outer waters by a learned potential (OrbMol-v2, with a cheap continuum), 4 runs (45 to 52 atoms): 811 to 1,396 s each on 32 vCPUs (AMD EPYC).", "relaxation with outer waters by B3LYP-D4 in C-PCM water, in PySCF, 4 runs (45 to 52 atoms): 838 to 1,539 s each on 16 vCPUs (AMD EPYC, Intel Xeon).", "vibrations with outer waters by B3LYP-D4 in C-PCM water, in PySCF, 4 runs (45 to 52 atoms): 907 to 3,833 s each on 32 vCPUs (AMD EPYC).", "def2-TZVPD single points in PySCF, in three functionals in SMD water, 2 runs (51 to 52 atoms): 578 to 827 s each on 32 vCPUs (AMD EPYC).", "a search for forms with more bound waters by a learned potential (OrbMol-v2, with a cheap continuum), with single points by B3LYP-D4 in C-PCM water in PySCF (15 atoms): 50 s on 8 vCPUs (AMD EPYC).", "def2-TZVPD single points in PySCF, in three functionals in SMD water, 2 runs (45 to 48 atoms): 782 to 1,052 s each on 16 vCPUs (AMD EPYC).", "relaxation by B3LYP-D4 in C-PCM water, in PySCF (2 atoms): 17 s on 4 vCPUs (AMD EPYC)."]}